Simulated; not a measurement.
{"formula": "ErCl3", "space_group": "C2/m", "property": "one free layer's structure and bands, and the energy to peel it off the crystal", "method": {"name": "r²SCAN+rVV10, with HSE06 for the gap that is marked so", "program": "our DFT code", "known_error": "In our tests its exfoliation energies lay within the wide scatter of measurements for three crystals and 35% under the one measurement for a fourth, the gaps of 11 monolayers were on average a fifth narrower than tunnelling spectra give on a substrate (which itself narrows them), and the ionisation energies of three dichalcogenides were within 0.15 eV of the usual values on a substrate, so that with the narrow gaps their affinities came out 0.4 to 0.6 eV too large, while wide-gap BN's ionisation energy was 1.5 eV too small. Those tests were all without HSE06."}, "notes": ["The band edges leave out the 4f levels of Er, which may really lie in the gap and set the ionisation energy or the affinity.", "The layer's values leave out spin–orbit coupling.", "The shortest contact between the crystal's layers is Cl–Cl.", "The layer was relaxed with about 14 Å of vacuum between its images, keeping its symmetry, and wasn't tested for distortions or unstable vibrations. Its cell is converged to about 0.3% by its stress, with any steps made between relaxations in fixed cells.", "The space group and the ground state are the bulk crystal's, as are the sizes of the errors in the later notes, though their warnings about the method hold for the layer too.", "The remaining notes are on the crystal's structure and ground state.", "A real form can lie above another if it is made at high pressure or temperature. DFT can also misrank two forms, as r²SCAN puts rutile above anatase, and hcp Co above bcc.", "Er is calculated as trivalent, with its 4f electrons held in the core, so their moment and levels are left out. Its PAW file is pslibrary's, regenerated with an added f projector that was set by agreement with VASP.", "The gap in r²SCAN+rVV10 is usually too narrow, but the 4f levels that are left out, above all Pr's and Tb's, can really lie inside a wide gap, and make the real one narrower still."], "caution": "Some of these results are doubtful; see the notes after them.", "structure": {"free_layer": {"layer_group_in_its_standard_setting": "p-31m", "cell": {"a": 6.743, "b": 6.743, "gamma": 120.0}, "columns": ["element", "x", "y", "height_Å"], "atoms": [["Er", 0.3333, 0.6667, 0.0], ["Er", 0.6667, 0.3333, 0.0], ["Cl", 0.0, 0.6381, -1.469], ["Cl", 0.3619, 0.3619, -1.469], ["Cl", 0.6381, 0.0, -1.469], ["Cl", 0.0, 0.3619, 1.469], ["Cl", 0.3619, 0.0, 1.469], ["Cl", 0.6381, 0.6381, 1.469]], "relaxed_in": "r²SCAN+rVV10"}, "bulk_crystal": {"cell": {"a": 6.743, "b": 11.64, "c": 6.32, "beta": 110.66}, "sites": [["Er", "4g", 0, 0.1663, 0], ["Cl", "4i", 0.2205, 0, 0.2508], ["Cl", "8j", 0.2414, 0.1779, 0.7561]], "relaxed_in": "r²SCAN+rVV10", "starting_structure": "a measured one from the Crystallography Open Database"}}, "values": {"exfoliation_energy_meV_per_Å2": 9.8, "exfoliation_energy_meV_per_atom": 48, "layer_band_gap_eV": 5.72, "layer_gap_is_direct": true, "layer_valence_top_at": "M", "layer_conduction_bottom_at": "M", "layer_band_gap_hse06_eV": 6.6, "layer_ionisation_energy_eV": 8.71, "layer_electron_affinity_eV": 2.99, "layer_magnetic_order_without_4f_moments": "none", "layer_thickness_between_outermost_nuclei_Å": 2.94, "layer_strain_when_freed_percent": {"least": 0.1, "greatest": 0.3}, "layer_spacing_in_the_crystal_Å": 5.91, "shortest_contact_between_layers_Å": 3.68}, "ground_state": {"method": "r²SCAN+rVV10", "program": "our DFT code", "energy_above_hull_meV_per_atom": 12, "magnetic_order_without_4f_moments": "none"}, "notes_on_the_results": {"notes": ["Where the edges lie is less sure than the gap, since other valleys may come close.", "In HSE06, by our DFT code, at the same positions and without spin–orbit coupling, the layer's gap is 6.60 eV, direct or nearly so. The crystal's gap in HSE06 is 6.05 eV.", "The remaining notes are on the crystal's structure and ground state.", "The crystal lies 12 meV per atom above another structure of this formula, one built by analogy with a form of DyCl₃, in space group Cmcm."]}, "run_times": {"this_property": ["Our DFT code, r²SCAN+rVV10 single point, 11 runs (8 atoms): from 8 s to 12 s (both of those: 80 k-points) on 4 vCPUs (AMD EPYC), summing to 1.7 min.", "Our DFT code, r²SCAN+rVV10 relaxation in a fixed cell, 4 runs (8 atoms, 16 k-points, cell with vacuum, 4 steps): 7 to 8 s each on 16 vCPUs (AMD EPYC), summing to 30 s.", "Our DFT code, r²SCAN+rVV10 single point with band energies (8 atoms, 16 k-points, bands at 28 k-points, cell with vacuum): 7 s on 16 vCPUs (AMD EPYC).", "Our DFT code, r²SCAN+rVV10 single point with band energies (8 atoms, 16 k-points, bands at 25 k-points, cell with vacuum): 16 s on 4 vCPUs (AMD EPYC).", "Our DFT code, HSE06 single point with band energies, 2 runs (8 atoms): 45 s (3×3×3 k-mesh, bands at 5 k-points) and 1.9 min (12 k-points, bands at 4 k-points, cell with vacuum) on 16 vCPUs (AMD EPYC).", "Together these used 61 vCPU-minutes."]}}